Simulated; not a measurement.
{"formula": "FeSO4·H2O", "space_group": "C2/c", "property": "relaxed structure and ground state", "method": {"name": "optB86b-vdW", "program": "VASP 6.6.1", "in_general": "The crystal is relaxed with density functional theory in VASP, a plane-wave PAW code, using optB86b-vdW, a nonlocal van der Waals functional, with spin. DFT starts from a learned potential's guess (PET-MAD or PET-OMat) where that lies near the starting structure, and from the starting structure too where the guess goes far. A few collinear magnetic orders are tried wherever a moment survives, and the relaxation keeps the starting symmetry unless such an order lowers it. All this is at 0 K, for perfectly ordered crystals, without zero-point energy, spin–orbit coupling or a Hubbard U. VASP gives the energies, forces and stresses, and our own optimiser moves the atoms and the cell, with the stress corrected for the finite cutoff.", "caveats": ["This functional's exchange is a GGA's, which makes a magnetic insulator's gap far too narrow, or closes it. In our test rev-vdW-DF2 gave NiCl₂ 1.0 eV, where HSE06 gave 4.2."]}, "notes": ["This functional's exchange is a GGA's, which makes a magnetic insulator's gap far too narrow, or closes it. In our test rev-vdW-DF2 gave NiCl₂ 1.0 eV, where HSE06 gave 4.2."], "values": {"volume_Å3_per_atom": 10.08, "density_g_per_cm3": 3.11, "band_gap_eV": 0.4, "least_direct_gap_eV": 0.4, "magnetic_order": "antiferromagnetic", "net_spin_moment_μB_per_formula_unit": 0.0, "largest_atomic_spin_moment_μB": 3.33}, "structure": {"cell": {"a": 6.973, "b": 7.661, "c": 7.575, "beta": 116.25}, "sites": [["Fe", "4c", 0.25, 0.25, 0], ["H", "8f", 0.0877, 0.0324, 0.7066], ["S", "4e", 0, 0.4092, 0.25], ["O", "4e", 0, 0.8921, 0.25], ["O", "8f", 0.0114, 0.3, 0.0935], ["O", "8f", 0.1952, 0.4744, 0.8373]], "relaxed_in": "optB86b-vdW", "starting_structure": "a measured one from the Crystallography Open Database", "before_relaxation": {"space_group": "C2/c", "cell": {"a": 7.116, "b": 7.518, "c": 7.599, "beta": 116.31}, "sites": [["Fe", "4c", 0.25, 0.25, 0], ["H", "8f", 0.0475, 0.0166, 0.6871], ["S", "4e", 0, 0.3962, 0.25], ["O", "4e", 0, 0.8989, 0.25], ["O", "8f", 0.0289, 0.2839, 0.1058], ["O", "8f", 0.1868, 0.4918, 0.8499]]}}, "measured": ["Measured at 298 K: a = 7.116 Å, b = 7.518 Å, c = 7.599 Å and β = 116.31° (Kaduk, Acta Crystallographica B, 2002; COD 2103101). The relaxed volume is 0.4% smaller. In the measured cell, the relaxed fractional coordinates put every atom but H within 0.19 Å of its measured place, and every H within 0.29 Å. A measured place of H is often rough, above all where it was found with X-rays, which hardly see H and put it too near the atom that it is bonded to."], "notes_on_the_results": {"notes": ["Relaxed FeSO₄·H₂O: space group C2/c, 18 atoms in the primitive cell, 10.08 Å³ per atom, 3.11 g/cm³", "Neighbours: Fe has 6 O (2 at 2.05, 2 at 2.11 and 2 at 2.21 Å) [FeO₆ octahedron, angles 85 to 95°]. H has 1 O at 1.00 Å, and faces 1 O at 1.74 Å (O–H···O 157°). S has 4 O (2 at 1.48 and 2 at 1.51 Å). O1 has 2 H at 1.00 Å (109° apart) and 2 Fe at 2.21 Å (Fe–O–Fe 121°). O2 has 1 S at 1.48 Å and 1 Fe at 2.11 Å (S–O–Fe 134°). O3 has 1 S at 1.51 Å and 1 Fe at 2.05 Å (S–O–Fe 130°). The shortest Fe–Fe distance is 3.85 Å.", "DFT ends in this structure both from the starting structure and from a learned potential's guess.", "Elemental Fe couldn't be calculated in optB86b-vdW, so there is no formation energy.", "Magnetism: antiferromagnetic, with no net moment. Spins are opposed in all of the Fe–Fe pairs at 3.85 Å and in all at 5.18 Å. The spins form alternating (100) layers, 3.1 Å apart. The moments within atomic spheres, whose radii are about 0.4 of each atom's shortest bond and so grow with it, are Fe ±3.33, O3 ±0.03 μB.", "This is the lowest state found from ten collinear starts. On the structure relaxed from parallel spins, rougher runs with fewer k-points give the states these energies in meV per Fe, by the share of Fe–Fe pairs that are opposed: this order (all at 3.85 Å and all at 5.18 Å), −21; all at 3.85 Å and half at 5.18 Å, −17.2; all at 3.85 Å and none at 5.18 Å, −15.2; half at 3.85 Å and all at 5.18 Å, −9.2; parallel, 0. With the full k-points, and relaxed only where that promised a gain, this state lies 26 meV per Fe below parallel spins. Relaxing this order promised next to no gain, so its structure is the one to which the parallel start relaxed. The list leaves out further states, from −7.0 up.", "Band gap (optB86b-vdW): 0.40 eV, direct. That is in the zone of the magnetic cell, which is twice as large as the crystal's primitive cell and folds its bands."]}, "run_times": {"this_calculation": ["VASP, optB86b-vdW single point, 17 runs: from 47 s (18 atoms, 48 k-points, light settings) to 15 min (36 atoms, 64 k-points, spin-polarised) on 32 vCPUs (AMD EPYC), summing to 93 min.", "The learned potential PET-OMat, finite-difference Hessian to precondition DFT's relaxation, 2 runs (18 atoms): 16 s each on 4 vCPUs (AMD EPYC).", "VASP, optB86b-vdW relaxation, 2 runs (18 atoms, spin-polarised): 12 min (63 k-points, 5 steps) and 49 min (32 k-points, 8 steps) on 32 vCPUs (AMD EPYC).", "VASP, optB86b-vdW single point with band energies (36 atoms, 64 k-points, bands at 147 k-points, spin-polarised): 48 min on 32 vCPUs (AMD EPYC).", "Together these used 108 vCPU-hours."]}}